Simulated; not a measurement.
{"formula": "LaBiMn2O6", "space_group": "Pmc2_1", "property": "Bader charges", "method": {"name": "r²SCAN+U (U = 1.7 eV on Mn), with Bader's analysis of the density", "program": "our DFT code", "known_error": "In our tests on over 100 crystals, our DFT code's and VASP's mean charges of an element differed by 0.01 e in the median, and by about 0.3 e at most, in perchlorates, where our DFT code's match a calculation with all the electrons."}, "notes": ["Sites are numbered by element in the order of the structure's list, and are given only where an element's atoms differ by 0.05 e or more.", "A Bader charge is not an oxidation state: in a salt it's usually smaller, and in an alloy it also counts how the atoms share the space.", "Our own script averages the atoms' charges, and gives any maximum of the density on a bond between two like atoms of a non-metal or metalloid to those atoms.", "The values leave out spin–orbit coupling.", "The remaining notes are on the crystal's structure and ground state.", "In our tests on oxides, the gap in r²SCAN with a U missed measured ones by 0.5 eV on average, and was about as often too wide as too narrow.", "r²SCAN+U can choose the wrong magnetic order, or give one to a crystal that really has none."], "values": {"mean_charges_e": {"La": 2.15, "Bi": 1.97, "Mn": 1.8, "O": -1.29}, "charges_of_unlike_sites_e": {"O1": -1.31, "O2": -1.25, "O3": -1.3, "O4": -1.28}, "mean_basin_volumes_Å3": {"La": 17.4, "Bi": 16.7, "Mn": 7.8, "O": 12.2}}, "structure": {"cell": {"a": 7.655, "b": 5.497, "c": 5.834}, "sites": [["La", "2a", 0, 0.2396, 0], ["Bi", "2b", 0.5, 0.2589, 0.1255], ["Mn", "4c", 0.2519, 0.249, 0.5573], ["O", "2a", 0, 0.3286, 0.5736], ["O", "2b", 0.5, 0.1553, 0.5265], ["O", "4c", 0.2095, 0.0315, 0.2444], ["O", "4c", 0.2937, 0.4675, 0.8707]], "relaxed_in": "r²SCAN+U (U = 1.7 eV on Mn)", "starting_structure": "a calculated one from the Alexandria database"}, "ground_state": {"method": "r²SCAN+U", "program": "our DFT code", "energy_above_hull_meV_per_atom": 21, "magnetic_order": "ferromagnetic"}, "notes_on_the_results": {"notes": ["The remaining notes are on the crystal's structure and ground state.", "The gap depends on the magnetic order: on the k-points of the final runs in r²SCAN+U, an order with opposed spins at +9.6 meV per Mn has a gap about 1.1 eV wider than the given order's."]}, "run_times": {"this_property": ["Our DFT code, r²SCAN+U single point with Bader charges (20 atoms, 160 k-points, spin-polarised): 46 s on 16 vCPUs (AMD EPYC)."]}}